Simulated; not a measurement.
{"step": "Zn(C2H5)* → Zn* + C2H5*", "face": "Ni(111)", "about": "Part of a network of reactions for the thermal atomic layer deposition of Ni on itself. The slab was cut from the crystal at rev-vdW-DF2's lattice (a = 3.497 Å), and is 6.1 Å thick, with its lowest 50% of atoms held. It's a magnet in rev-vdW-DF2, with up to 0.7 μB on an atom, and the learned potentials that proposed its structures take no spin. In rev-vdW-DF2's tests of this slab with Cl, CO and an adatom, a finer k-mesh than the energies' moved an energy of adsorption by up to 0.01 eV (0.8%), a wider cell (where the site was the same) by 0.007 eV (0.4%), and more held layers by 0.01 eV (0.6%), where the percentages are of those energies' mean size. r²SCAN+rVV10 makes the clean slab a stronger magnet than rev-vdW-DF2 does (0.81 μB an atom against 0.65), and can stand apart on it: counted from CH₄ and H₂, it puts a C atom 0.48 eV higher, against at most 0.13 on the pure metals without spin.", "method": "Plane-wave PAW DFT in our DFT code. rev-vdW-DF2 made the structures and vibrations, from starts that learned potentials proposed, and r²SCAN+rVV10, optB88-vdW and RPBE are single points on those structures. optB88-vdW is close kin to rev-vdW-DF2, so their agreement shows little, and RPBE has no dispersion, so it binds large fragments too weakly. A star marks what is adsorbed. Each fragment is alone in its cell on a clean face, where a film that grows is crowded and rough. Energies are electronic, with no zero-point energy unless they say so. The slab is Ni64, with its lowest 32 atoms held, in a cell of 0.85 nm² by 25 Å, with a dipole correction. Its k-mesh is 2×2 shifted for structures and 3×3 shifted for energies, which are extrapolated from a Gaussian smearing of 0.2 eV. Each energy had a search for lower electronic states. rev-vdW-DF2's also tested for a magnet, and the other methods have spin only where it found one. Wavenumbers are with the slab held still, so by the reduced mass the stretch of a bond to one of its atoms is too low, by up to about half where that atom is much the lighter. Reactants and products are each at their lowest found, and apart, from runs that aren't among those timed here. Atoms count as bonded within 1.22 times the sum of their covalent radii plus 0.1 Å, and hollows of different stacking aren't told apart.", "search": "The learned potential PET-MAD began 18 scans and 40 guesses with the bonds half made, and refined the lowest, which it also tried at 24 other places. Another learned potential climbed from 32 copies of the lowest tops. DFT tried 2 of the lowest paths, and a lower one may exist. Moves between sites and conformers are taken to be faster than the step. One calculator jumped between all these structures, which is the likely cause of any warning on its trajectory's energy.", "known_errors": ["Against 15 barriers of small molecules on Ru, Rh, Ir and NiAl, derived from measurements (three are those of functionals that match molecular beams, one of them RPBE), the mean absolute error was 0.41 eV (46% of the mean size) in rev-vdW-DF2, 0.50 (55%) in r²SCAN+rVV10, 0.35 (39%) in optB88-vdW and 0.16 (18%) in RPBE. On average rev-vdW-DF2 put the 7 from the gas 0.56 eV (77%) too low, the 5 splittings on the surface 0.29 eV (31%) too low and the 3 recombinations 0.28 eV (22%) too high. In rev-vdW-DF2, 29 differences between them of over 0.2 eV (0.87 on average) were 58% off, and 86% had the right sign. So rev-vdW-DF2 missed our pass mark (0.2 eV and 25%, with differences under 50% off and 85% right in sign). RPBE met it. Trends between faces are barely tested. No measured case had a halogen, a precursor or a large ligand, or was on Mo or a silicide.", "In all 26 whole reactions that were checked against tabulated enthalpies (of metal halides, carbonyls and RuO₄), all four methods put the way from the gaseous precursor to the film too far uphill, by a mean 1.6 to 1.9 eV a molecule (47% to 57% of the mean size). Their spread doesn't show this error, and how it's shared among the steps is unknown.", "A random 162 steps were searched again on PET-MAD alone, about three times as hard and from another seed. In rev-vdW-DF2 its top was over 0.1 eV lower (about 14% of a typical barrier) in 24, and that much higher in 11. Only 10 of the lower ones were converged saddles that lead to the products, and those were at most 0.5 eV lower.", "As a test of the program alone, VASP made r²SCAN+rVV10 single points on the same structures for 1099 steps of smaller fragments without spin. Its barriers differed from our DFT code's by a mean 0.004 eV (0.6% of their mean size), and by at most 0.03."], "outcome": "The top is a saddle that was converged on DFT's forces, with a negative curvature along its mode. DFT relaxations from its two sides gave the structures before and after it. Those could stop at 0.05 eV/Å, so either may be a shelf and no true minimum.", "top_above_the_reactants_eV": {"rev-vdW-DF2": 0.73, "r²SCAN+rVV10": 0.7, "optB88-vdW": 0.75, "RPBE": 1.13, "range": "0.43 eV, 52% of their mean size (0.05 eV without RPBE)"}, "reaction_energy_eV": {"rev-vdW-DF2": 0.03, "r²SCAN+rVV10": 0.02, "optB88-vdW": 0.12, "RPBE": 0.61, "range": "0.59 eV, 303% of their mean size (0.10 eV without RPBE)", "signs": "too near zero to tell"}, "rates": {"about": "By transition-state theory, at kT/h over the highest in free energy of the top and the two sides, with no tunnelling, diffusion or count of equivalent paths. Where two fragments meet, a constant is per site, and is to be multiplied by both coverages. The adsorbate's atoms vibrate harmonically on a rigid slab, with imaginary modes and those under 50 cm⁻¹ raised to that, which understates the entropy of what is loosely bound.", "°C": [200, 300, 400], "forward": {"rev-vdW-DF2_zero_point_change_to_the_top_eV": -0.06, "rev-vdW-DF2_prefactor_over_the_top_at_300_°C_per_s": "9.1e+11", "log10_rate_constant_per_s": {"rev-vdW-DF2": [4.8, 6.1, 7.0], "r²SCAN+rVV10": [5.1, 6.3, 7.2], "optB88-vdW": [4.5, 5.8, 6.8], "RPBE": [0.5, 2.6, 4.0], "range": [4.6, 3.7, 3.2], "range_without_RPBE": [0.6, 0.5, 0.4]}}, "backward": {"rev-vdW-DF2_zero_point_change_to_the_top_eV": 0.0, "rev-vdW-DF2_prefactor_over_the_top_at_300_°C_per_s": "8.1e+12", "log10_rate_constant_per_s": {"rev-vdW-DF2": [5.4, 6.8, 7.7], "r²SCAN+rVV10": [5.6, 6.9, 7.8], "optB88-vdW": [6.1, 7.3, 8.2], "RPBE": [7.4, 8.4, 9.1], "range": [2.0, 1.6, 1.4], "range_without_RPBE": [0.7, 0.5, 0.5]}}}, "in_rev-vdW-DF2": {"apart": {"Zn(C2H5)*": "Zn to 3 Ni", "Zn*": "Zn to 3 Ni", "C2H5*": "C to 3 Ni"}, "along_the_path": {"before": {"eV_against_the_top_on_the_structures_mesh": -0.73, "parting_Zn1–C2_Å": 1.98, "bonded": "Zn to 3 Ni"}, "top": {"eV_against_the_top_on_the_structures_mesh": 0.0, "parting_Zn1–C2_Å": 2.18, "bonded": "Zn to 4 Ni; C to 1 Ni"}, "after": {"eV_against_the_top_on_the_structures_mesh": -0.57, "parting_Zn1–C2_Å": 4.06, "bonded": "Zn to 3 Ni; C to 2 Ni; H to 1 Ni"}}, "at_the_top": {"bonds_to_the_slab_Å": {"Zn1–Ni(s)": [2.32, 2.32, 2.5, 2.84], "C2–Ni(s)": [2.19]}, "own_bonds_Å": {"Zn1–C2": 2.18, "C2–H3": 1.11, "C2–H4": 1.11, "C2–C5": 1.53, "C5–H6": 1.1, "C5–H7": 1.1, "C5–H8": 1.1}, "bader_charge_e": 0.16, "bader_charges_e": {"Zn1": 0.42, "C2": -0.32, "H3": -0.0, "H4": 0.04, "C5": 0.03, "H6": 0.01, "H7": 0.0, "H8": -0.01}, "work_function_eV": {"clean": 5.33, "with_it": 4.42}, "d_band_centre_of_the_bonded_atoms_when_clean_eV": -1.46, "moment_of_the_cell_μB": {"clean": 41.45, "with_it": 40.64}, "largest_move_of_a_slab_atom_Å": 0.31, "wavenumbers_cm-1": "149i 59 73 96 113 136 191 218 295 366 832 915 983 1090 1174 1347 1358 1422 1430 2829 2848 2904 2960 2982", "structure_Å": "Zn1 0.00 0.00 1.83; C2 0.02 2.08 2.49; H3 0.75 1.62 3.19; H4 0.59 2.98 2.15; C5 -1.29 2.44 3.18; H6 -1.91 3.07 2.52; H7 -1.10 3.00 4.11; H8 -1.90 1.56 3.44; Ni(s) -1.32 -0.14 -0.07; Ni(s) 0.00 -2.23 0.07; Ni(s) 1.32 -0.15 -0.08; Ni(s) 0.00 1.98 0.30"}}, "run_times": ["a search for a fragment's poses with the learned potential PET-MAD (72 atoms): 385 s on 16 vCPUs (Intel Xeon).", "a search for a step's saddles with the learned potential PET-MAD (72 atoms): 830 s on 16 vCPUs (Intel Xeon).", "rev-vdW-DF2 search for a saddle and its ends in our DFT code, with the learned potential PET-MAD choosing the steps, 2 runs (72 atoms): 1,625 to 4,209 s each on 16 vCPUs (Intel Xeon).", "rev-vdW-DF2 relaxation of a slab in our DFT code (64 atoms): 78 s on 16 vCPUs (AMD EPYC).", "rev-vdW-DF2 single point on a slab in our DFT code, with a search for lower electronic states, 3 runs (64 to 72 atoms): 123 to 715 s each on 16 vCPUs (AMD EPYC, Intel Xeon).", "r²SCAN+rVV10 single point on a slab in our DFT code, with a search for lower electronic states, 2 runs (64 to 72 atoms): 698 to 859 s each on 16 vCPUs (AMD EPYC, Intel Xeon).", "optB88-vdW single point on a slab in our DFT code, with a search for lower electronic states, 2 runs (64 to 72 atoms): 289 to 463 s each on 16 vCPUs (AMD EPYC, Intel Xeon).", "RPBE single point on a slab in our DFT code, with a search for lower electronic states, 2 runs (64 to 72 atoms): 187 to 692 s each on 16 vCPUs (Intel Xeon).", "searches for saddles and their ends with a learned potential, and not DFT (72 atoms): 28 s on one shared H100.", "rev-vdW-DF2 force constants of an adsorbate by finite differences in our DFT code, 2 runs (72 atoms): 549 to 735 s each on 16 vCPUs (AMD EPYC, Intel Xeon)."]}